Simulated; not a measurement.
{"fragment": "AlHCl", "formula": "AlHCl", "face": "D0₂₃-ZrAl₃(110)", "about": "Part of a network of reactions for the thermal atomic layer deposition of ZrAl3 on itself. The slab was cut from the crystal at rev-vdW-DF2's lattice (a = 4.007, c = 17.296 Å), and is 8.6 Å thick, with its lowest 57% of atoms held and Al outermost. In rev-vdW-DF2 it had the lowest surface energy of 26 endings of 5 low-index faces that aren't polar, each in its smallest cell, at chemical potentials midway between those of the film's equilibria with its two neighbouring solids. In rev-vdW-DF2's tests of this slab with Cl, CO and an adatom, a finer k-mesh than the energies' moved an energy of adsorption by up to 0.03 eV (1.9%), a wider cell (where the site was the same) by 0.01 eV (0.7%), and more held layers by 0.05 eV (3.6%), where the percentages are of those energies' mean size. The film is taken to be this form of the crystal, though it may grow in another, or be amorphous.", "method": "Plane-wave PAW DFT. rev-vdW-DF2 made the structures and vibrations, from starts that learned potentials proposed, and r²SCAN+rVV10, optB88-vdW and RPBE are single points on those structures. optB88-vdW is close kin to rev-vdW-DF2, so their agreement shows little, and RPBE has no dispersion, so it binds large fragments too weakly. A star marks what is adsorbed. Each fragment is alone in its cell on a clean face, where a film that grows is crowded and rough. Energies are electronic, with no zero-point energy unless they say so. The slab is Al66Zr18, with its lowest 48 atoms held, in a cell of 1.47 nm² by 25 Å, with a dipole correction. Its k-mesh is 2×2 shifted for structures and 3×3 shifted for energies, which are extrapolated from a Gaussian smearing of 0.2 eV. Each energy had a search for lower electronic states. rev-vdW-DF2's also tested for a magnet, and the other methods have spin only where it found one. Free molecules and solids were relaxed in rev-vdW-DF2 too, in cells and meshes of their own, and each method has one cutoff for them and the slab. Atoms count as bonded within 1.22 times the sum of their covalent radii plus 0.1 Å, and hollows of different stacking aren't told apart. Wavenumbers are with the slab held still, so by the reduced mass the stretch of a bond to one of its atoms is too low, by up to about half where that atom is much the lighter.", "search": "The learned potential PET-MAD relaxed 40 starts, which were made by docking it at random sites. It then tried 16 changes to the lowest. Another learned potential relaxed 96 more starts. DFT relaxed 4 of the proposed structures.", "known_errors": ["Against 9 binding energies of H, O and small molecules on Ru, Rh and Ir, derived from measurements, the mean absolute error was 0.33 eV (29% of the mean size) in rev-vdW-DF2, 0.49 (43%) in r²SCAN+rVV10, 0.33 (29%) in optB88-vdW and 0.29 (25%) in RPBE. In rev-vdW-DF2, all of them were too strong. RPBE's error is mostly that of NH₃ and two alkanes, which it binds too weakly or not at all. In rev-vdW-DF2, 7 differences between them of over 0.2 eV (0.61 on average) were 25% off, and 100% had the right sign. So rev-vdW-DF2 missed our pass mark (0.2 eV and 25%, with differences under 50% off and 85% right in sign). Trends between faces are barely tested. No measured case had a halogen, a precursor or a large ligand, or was on Mo or a compound.", "In all 26 whole reactions that were checked against tabulated enthalpies (of metal halides, carbonyls and RuO₄), all four methods put the way from the gaseous precursor to the film too far uphill, by a mean 1.6 to 1.9 eV a molecule (47% to 57% of the mean size). Their spread doesn't show this error, and how it's shared among the steps is unknown.", "A random 75 early fragments were searched again, about three times as hard and from another seed. In rev-vdW-DF2 that found a state over 0.1 eV lower (3% of a mean formation energy) in 6 of them, by at most 0.8 eV. The larger ones among them had had about 50 to 65 starts on PET-MAD, where later ones have 112."], "first_starts_that_became_something_else_on_PET-MAD": {"AlCl* + H*": 5, "AlH* + Cl*": 2, "Al* + Cl* + H*": 1}, "formation_energy_eV": {"reaction": "Al(solid) + HCl(g) → AlHCl*", "rev-vdW-DF2": -1.86, "r²SCAN+rVV10": -1.94, "optB88-vdW": -1.99, "RPBE": -1.55, "range": "0.44 eV, 24% of their mean size (0.13 eV without RPBE)", "signs": "agree"}, "in_rev-vdW-DF2": {"bonded": "Al to 3 Al and 1 Zr; H to 1 Al", "bonds_to_the_slab_Å": {"Al1–Al(s)": [2.65, 2.94, 2.96], "Al1–Zr(s)": [2.75], "H3–Al(s)": [1.76]}, "own_bonds_Å": {"Al1–Cl2": 2.13, "Al1–H3": 1.78}, "bader_charge_e": -0.7, "bader_charges_e": {"Al1": 0.98, "Cl2": -0.82, "H3": -0.86}, "work_function_eV": {"clean": 4.21, "with_it": 4.6}, "d_band_centre_of_the_bonded_atoms_when_clean_eV": 1.24, "largest_move_of_a_slab_atom_Å": 0.19, "wavenumbers_cm-1": "36 56 111 165 220 501 514 1138 1256", "poses_and_their_eV_above_it_on_the_structures_mesh": [["Al to 3 Al and 1 Zr; H to 1 Al", 0.0], ["Al to 4 Al and 1 Zr; Cl to 1 Al", 0.05]], "structure_Å": "Al1 0.00 0.00 1.19; Cl2 -0.33 -0.81 3.14; H3 -0.16 1.75 1.50; Zr(s) 0.06 -0.49 -1.51; Al(s) 2.56 -0.91 0.05; Al(s) -2.55 0.06 -0.32; Al(s) -0.50 2.23 -0.16"}, "run_times": ["a search for a fragment's poses with the learned potential PET-MAD (87 atoms): 334 s on 16 vCPUs (Intel Xeon).", "relaxations with a learned potential, and not DFT (87 atoms): 14 s on one shared H100.", "rev-vdW-DF2 relaxation of a slab, 5 runs (84 to 87 atoms): 34 to 77 s each on 16 vCPUs (AMD EPYC, Intel Xeon).", "rev-vdW-DF2 single point on a slab, with a search for lower electronic states, 4 runs (84 to 87 atoms): 63 to 457 s each on 16 vCPUs (AMD EPYC, Intel Xeon).", "r²SCAN+rVV10 single point on a slab, with a search for lower electronic states, 2 runs (84 to 87 atoms): 99 to 237 s each on 16 vCPUs (AMD EPYC, Intel Xeon).", "optB88-vdW single point on a slab, with a search for lower electronic states, 2 runs (84 to 87 atoms): 47 to 56 s each on 16 vCPUs (AMD EPYC, Intel Xeon).", "RPBE single point on a slab, with a search for lower electronic states, 2 runs (84 to 87 atoms): 25 to 31 s each on 16 vCPUs (AMD EPYC).", "rev-vdW-DF2 force constants of an adsorbate by finite differences in the DFT code (87 atoms): 182 s on 16 vCPUs (AMD EPYC)."]}